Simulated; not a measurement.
{"formula": "Na4Ti5O12", "space_group": "C2/m", "property": "relaxed structure and formation energy", "method": {"name": "r²SCAN", "program": "dft", "known_error": "On oxides and halides in our tests, it missed measured formation enthalpies by 0.07 eV per atom and volumes by 1% on average. Its competing phases and elements may have used any of our builds. Put on one zero, their energies agreed within 0.13 meV per atom in nine of ten, but about one magnetic run in fifty ended in another state."}, "notes": ["The hull is built from a list of measured and predicted phases of these elements, in the same method. Most of those were relaxed by a learned potential and then loosely by DFT, which in a few left the potential's cell as it was.", "In our tests the cohesive energies of 22 transition metals missed by 0.4 eV per atom on average, and a compound carries its elements' errors in proportion.", "A label such as Na1 counts that element's sites, in the structure's order.", "The formation energy is relative to bcc Na, ω-Ti (lower in r²SCAN than its usual form) and O₂ molecules.", "In a wide-gap oxide of Ti, V, Nb, Ta, Mo or W, the gap in r²SCAN is typically 0 to 15% below the measured edge of absorption, by our tests."], "structure": {"cell": {"a": 26.535, "b": 2.957, "c": 6.245, "beta": 94.55}, "sites": [["Na", "4i", 0.0803, 0, 0.3849], ["Na", "4i", 0.1919, 0, 0.6006], ["Ti", "2a", 0, 0, 0], ["Ti", "4i", 0.2074, 0, 0.1077], ["Ti", "4i", 0.4034, 0, 0.1467], ["O", "4i", 0.0486, 0, 0.7784], ["O", "4i", 0.1351, 0, 0.0127], ["O", "4i", 0.282, 0, 0.1106], ["O", "4i", 0.2932, 0, 0.7004], ["O", "4i", 0.3768, 0, 0.3882], ["O", "4i", 0.4592, 0, 0.8703]], "relaxed_in": "r²SCAN", "before_relaxation": {"source": "a calculated one from the Open Quantum Materials Database", "space_group": "C2/m", "cell": {"a": 26.36, "b": 2.954, "c": 6.237, "beta": 94.9}, "sites": [["Na", "4i", 0.0861, 0, 0.3616], ["Na", "4i", 0.1932, 0, 0.5987], ["Ti", "2a", 0, 0, 0], ["Ti", "4i", 0.2066, 0, 0.1048], ["Ti", "4i", 0.4052, 0, 0.1566], ["O", "4i", 0.0462, 0, 0.7651], ["O", "4i", 0.1337, 0, 0.0095], ["O", "4i", 0.2827, 0, 0.1135], ["O", "4i", 0.2935, 0, 0.6979], ["O", "4i", 0.3761, 0, 0.3995], ["O", "4i", 0.4575, 0, 0.8754]]}}, "values": {"formation_energy_eV_per_atom": -2.966, "energy_above_hull_meV_per_atom": 19, "cohesive_energy_eV_per_atom": 5.91, "band_gap_eV": 3.37, "gap_is_direct": false, "least_direct_gap_eV": 3.43, "density_g_per_cm3": 3.56, "volume_Å3_per_atom": 11.63, "magnetic_order": "none", "dimensions_of_bonding": 3, "is_polar": false, "nearest_neighbours_Å": {"Ti–O": 1.72, "Na–O": 2.29}, "neighbours": {"Na1": "6 O (4 at 2.29 to 2.36 and 2 at 2.66 to 2.84 Å)", "Na2": "7 O at 2.35 to 2.71 Å [1 more O at 3.08 Å]", "Ti1 and Ti2": "6 O at 1.90 to 2.05 Å [TiO₆ octahedron, angles 79 to 102°]", "Ti3": "6 O (1 at 1.72, 4 at 1.98 to 2.02 and 1 at 2.36 Å) [TiO₆ octahedron, uneven bonds, angles 75 to 102°]", "O1 and O2": "3 Ti at 1.96 to 2.02 Å and 1 Na at 2.66 to 2.84 Å", "O3": "3 Ti (1 at 1.98 and 2 at 2.05 Å) and 2 Na at 2.39 Å", "O4": "2 Ti at 1.90 Å (102° apart) and 3 Na (2 at 2.45 and 1 at 2.71 Å)", "O5": "1 Ti at 1.72 Å and 4 Na (2 at 2.29 and 2 at 2.35 Å)", "O6": "3 Ti (2 at 1.97 and 1 at 2.36 Å, the nearest two 97° apart) and 2 Na at 2.36 Å"}, "shortest_distances_of_other_pairs_Å": {"Na–Na": 2.96, "Ti–Ti": 2.96, "Na–Ti": 3.08}, "lowest_mixture_of_other_formulas": [{"formula": "Na2Ti3O7", "space_group": "P2_1/m", "share_of_atoms": 0.816, "formation_energy_eV_per_atom": -3.019, "structure_is_from": "the Materials Project"}, {"formula": "Na8Ti5O14", "space_group": "P-1", "share_of_atoms": 0.184, "formation_energy_eV_per_atom": -2.755, "structure_is_from": "the Materials Project"}], "energy_above_that_mixture_meV_per_atom": 5}, "measured": ["Measured on Na4Ti5O12 (P3): volume 11.15 Å³/atom (295 K, diffraction)."], "notes_on_the_results": {"notes": ["DFT reaches this structure both by itself and after a learned potential has taken the relaxation's first steps. No distortion of lower symmetry was looked for, except any that an order of spins or orbitals brings, so the crystal may be unstable against one.", "Through its 6 O, Na1 shares edges with 3 Na and 5 Ti, and corners with 2 Na (Na–O–Na 137°) and 4 Ti. Through its 7 O, Na2 shares faces with 2 Na, edges with 3 Na and 4 Ti, and corners with 2 Na and 6 Ti. Through its 6 O, Ti1 shares edges with 2 Na and 6 Ti, and corners with 6 Na. Through its 6 O, Ti2 shares edges with 4 Na and 4 Ti, and corners with 5 Na and 2 Ti (Ti–O–Ti 127°). Through its 6 O, Ti3 shares edges with 4 Na and 4 Ti, and corners with 2 Na and 2 Ti (Ti–O–Ti 127°).", "The crystal lies 19 meV per atom above another structure of this formula, one from the Materials Project in space group P-3. That structure has a formation energy of −2.984 eV per atom and 11.1 Å³ per atom, and is listed with 21 atoms in its primitive cell. On its own mesh of k-points, that structure's gap is 3.0 eV in r²SCAN. The Materials Project or the COD lists a sample in that space group.", "No moments survive from a start with parallel spins.", "The band gap is indirect, from a point near k = (0, 0.13, 0.48) to the zone-boundary point k = (1, 0, 0). The least direct gap lies at a point near k = (0, 0.03, 0). Here k is in the reciprocal axes of the conventional cell."]}, "run_times": {"relaxation_and_ground_state": ["The learned potential PET-MAD, first guess at the structure, which DFT may not use (21 atoms): 21 s on 4 vCPUs (AMD EPYC).", "r²SCAN single point, 3 runs (21 atoms): from 9 s to 12 s (both of those: 60 k-points, spin-polarised) on 16 vCPUs (AMD EPYC), summing to 30 s.", "r²SCAN relaxation, 2 runs (21 atoms): 9 s (40 k-points, 7 steps) and 12 s (60 k-points, 6 steps) on 16 vCPUs (AMD EPYC).", "r²SCAN single point with band energies, 2 runs (21 atoms, 60 k-points): 10 s (bands at 36 k-points) and 16 s (bands at 124 k-points) on 16 vCPUs (AMD EPYC).", "r²SCAN single point with band energies (21 atoms, 60 k-points, bands at 15 k-points): 12 s on 4 vCPUs (AMD EPYC).", "Together these used 23 vCPU-minutes."]}}